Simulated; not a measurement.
{"formula": "TiCu2", "space_group": "I4/mmm", "property": "orbital make-up of the electronic states", "method": {"name": "r²SCAN, with Löwdin's projections of the states", "program": "our DFT code", "known_error": "In our tests on 61 crystals, our DFT code and VASP agreed within 0.05 eV on a centre and 1 point on a share nine times in ten, but another choice of orbitals often changes a share by 10 to 60% of itself, and typically moves a centre by 0.1 eV, or by 0.3 for an early metal's d and 0.7 for a metal's p."}, "notes": ["Our DFT code projects the states on free atoms' orbitals, made orthogonal by Löwdin's method, and our own script averages over energy, so counts and shares are approximate.", "A shell's centre is the mean energy of the middle 80% of its filled states, over all its element's atoms, and its marks are the means around their 10% and 90% points. Its count includes its share of the bonds, so a formally empty shell has one too.", "Energies are from the Fermi level, and states are counted down to −12 eV, or −17 for Ti 3d. A shell may have gaps between its marks, so its centre is a mean and needn't be a level. Weight in a distant band can pull a mark far out, and the centre too.", "Densities of states are of both spins, and are converged to about 5%, except beside narrow peaks and in dips. Those at the Fermi level are averaged over about 0.1 eV, so beside a steep edge they take in its tail.", "The rest of the states lies in shells that aren't named, such as most elements' outer s, or in no orbital, as between the atoms. Most metals' empty p shells aren't projected on, so their neighbours' counts and shares take in part of that weight.", "The remaining notes are on the crystal's structure and ground state.", "r²SCAN can give a metal moments that are too large, or that the real one lacks, and can choose the wrong order."], "structure": {"cell": {"a": 3.131, "c": 8.075}, "sites": [["Ti", "2a", 0, 0, 0], ["Cu", "4e", 0, 0, 0.3264]], "relaxed_in": "r²SCAN", "starting_structure": "a calculated one from the Alexandria database"}, "values": {"filled_shells": {"Ti 3d": {"electrons_per_atom": 3.0, "centre_eV": -2.21, "lower_mark_eV": -5.0, "upper_mark_eV": -0.5}, "Cu 3d": {"electrons_per_atom": 9.7, "centre_eV": -3.79, "lower_mark_eV": -4.9, "upper_mark_eV": -2.8}}, "states_at_the_fermi_level_per_eV_per_atom": 0.3, "mean_states_per_eV_per_atom_in_ranges_from_the_fermi_level": {"−1.5 to 0 eV": 0.47, "−0.3 to 0 eV": 0.3, "0 to 0.3 eV": 0.35, "0 to 1.5 eV": 1.06}, "shares_at_the_fermi_level_percent": {"Ti 3d": 73, "Cu 3d": 10, "the rest": 16}, "states_at_the_fermi_level_per_eV_per_atom_of_its_element": {"Ti 3d": 0.67, "Cu 3d": 0.047}}, "ground_state": {"method": "r²SCAN", "program": "our DFT code", "energy_above_hull_meV_per_atom": 11, "magnetic_order": "antiferromagnetic"}, "notes_on_the_results": {"notes": ["Within 1.5 eV of the Fermi level the density of states, per eV and atom and averaged over about 0.1 eV, is highest (1.65) at +0.70 eV. Within 1.5 eV of the Fermi level it is lowest (0.25) at −0.35 eV.", "The remaining notes are on the crystal's structure and ground state.", "The crystal lies 11 meV per atom above another structure of this formula, one from the Materials Project in space group Cmcm."]}, "run_times": {"this_property": ["Our DFT code, r²SCAN single point with density of states (6 atoms, 605 k-points, 3,528-point k-mesh for the density of states, spin-polarised): 9 s on 16 vCPUs (AMD EPYC)."]}}